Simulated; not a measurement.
{"formula": "TiNbC2", "space_group": "P4/mmm", "property": "Bader charges", "method": {"name": "r²SCAN, with Bader's analysis of the density", "program": "our DFT code", "known_error": "In our tests on over 100 crystals, our DFT code's and VASP's mean charges of an element differed by 0.01 e in the median, and by about 0.3 e at most, in perchlorates, where our DFT code's match a calculation with all the electrons."}, "notes": ["A Bader charge is not an oxidation state: in a salt it's usually smaller, and in an alloy it also counts how the atoms share the space.", "Our own script averages the atoms' charges, and gives any maximum of the density on a bond between two like atoms of a non-metal or metalloid to those atoms.", "Electrons between the atoms, as in an electride, count as an atom's unless the density has a maximum there."], "caution": "The crystal's structure or ground state is in some doubt; see the notes after the results.", "structure": {"cell": {"a": 3.123, "c": 4.401}, "sites": [["Ti", "1a", 0, 0, 0], ["Nb", "1d", 0.5, 0.5, 0.5], ["C", "1b", 0, 0, 0.5], ["C", "1c", 0.5, 0.5, 0]], "relaxed_in": "r²SCAN", "starting_structure": "a calculated one from the Open Quantum Materials Database"}, "values": {"mean_charges_e": {"Ti": 1.77, "Nb": 1.91, "C": -1.84}, "mean_basin_volumes_Å3": {"Ti": 8.0, "Nb": 10.5, "C": 12.2}}, "ground_state": {"method": "r²SCAN", "program": "our DFT code", "energy_above_hull_meV_per_atom": 7, "magnetic_order": "none"}, "notes_on_the_results": {"notes": ["The remaining notes are on the crystal's structure and ground state.", "The crystal lies 7 meV per atom above another structure of this formula, one from our own calculations in space group I4_1/amd."]}, "run_times": {"this_property": ["Our DFT code, r²SCAN single point with Bader charges (4 atoms, 4,840 k-points): 12 s on 4 vCPUs (AMD EPYC)."]}}